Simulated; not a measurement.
{"formula": "LuH2", "space_group": "Fm-3m", "property": "sound speeds, the Debye temperature, and rough estimates of the thermal conductivity", "method": {"name": "Christoffel's equation for sound, starting from the crystal as relaxed in r²SCAN+D4", "program": "dft", "run_in": "r²SCAN+D4", "by_quantity": ["Debye temperature, longitudinal speed of sound, transverse speed of sound: r²SCAN+D4, from the elastic constants"], "in_general": "The elastic constants, from strained cells in the ground state's own method, give the speeds and the Debye temperature. Cahill's model gives the conductivity of a glass, and Slack's formula a rough one for the crystal, with no scattering calculated and the anharmonicity guessed from Poisson's ratio. In our test on 51 measured crystals, with r²SCAN's elastic constants, Slack's was typically off by a factor of 2.6, either way. The ground state's own program gives the stresses. Our own scripts fit the elastic constants to them, and apply the published formulas."}, "structure": {"cell": {"a": 4.967}, "sites": [["Lu", "4a", 0, 0, 0], ["H", "8c", 0.25, 0.25, 0.25]], "relaxed_in": "r²SCAN+D4", "starting_structure": "a measured one from the Crystallography Open Database"}, "values": {"longitudinal_sound_speed_of_a_polycrystal_in_km/s": 4.47, "shear_sound_speed_of_a_polycrystal_in_km/s": 2.7, "Debye_mean_of_the_sound_speeds_in_km/s": 2.96, "highest_sound_speed_in_any_direction_in_km/s": 4.77, "lowest_sound_speed_in_any_direction_in_km/s": 2.24, "acoustic_impedance_of_a_polycrystal_in_MRayl": 42.9, "Debye_temperature_from_the_elastic_constants_in_K": 406, "least_lattice_thermal_conductivity_at_300_K_by_Cahill's_model_in_W/(m_K)": 1.05, "lattice_thermal_conductivity_at_300_K_by_Slack's_formula_in_W/(m_K)": null}, "notes_on_the_results": {"notes": ["Sound, from the elastic constants by the DFT code's r²SCAN+D4: in a polycrystal 4.47 km/s lengthwise and 2.70 in shear, from a bulk modulus of 98.7 GPa, a shear modulus of 69.7 GPa and a density of 9.59 g/cm³. Its acoustic impedance is 42.9 MRayl.", "The three waves' speeds in km/s are 4.12, 3.05 and 3.05 along a. Over all directions they range from 2.24 to 4.77.", "Debye temperature: 406 K, from a mean speed of 2.96 km/s, which is over the single crystal's directions and weights the slowest waves most.", "Cahill's model gives 1.05 W/(m K) at 300 K for the conductivity that its lattice would have as a glass, which is roughly the least that it could have.", "In r²SCAN+D4 it is a metal, whose electrons carry and scatter heat, so Slack's estimate is left out.", "A scan of these strained cells with the program dftd4 found no sharp step in D4."]}, "run_times": {"this_calculation": ["r²SCAN+D4 relaxation in a fixed cell for the elastic constants, 2 runs (3 atoms, 21×21×21 k-mesh, 3 steps): 12 to 15 s each on 16 vCPUs (AMD EPYC).", "r²SCAN+D4 relaxation in a fixed cell for the elastic constants (3 atoms, 21×21×21 k-mesh, 1 step): 6 s on 4 vCPUs (Intel Xeon).", "dftd4, D4 dispersion coefficients under strain (3 atoms): 1 s on 4 vCPUs (AMD EPYC).", "Together these used 7.7 vCPU-minutes."]}}